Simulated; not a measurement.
{"formula": "MgSiP2", "space_group": "I-42d", "property": "the band gap in LAK, TASK, mTASK or HLE17, semilocal stand-ins for a hybrid", "method": {"name": "a meta-GGA made for gaps, starting from the crystal as relaxed in r²SCAN", "program": "VASP 6.6.1", "settings": {"functional": "mTASK"}, "run_in": "mTASK", "in_general": "Each meta-GGA is self-consistent on the ground state's structure and magnetic order, without spin–orbit coupling. In our tests against measured gaps, mean errors for s–p semiconductors and wide-gap insulators were: TASK +0.1 and −0.5 eV, mTASK +0.4 and +0.5, LAK −0.2 and −2.4, HLE17 −0.3 and −1.7, and r²SCAN −0.6 and −2.5. All were low for oxides with empty d shells, and TASK averaged −0.7 in oxides and fluorides. VASP gives the levels, and our own scripts find the band edges. Any check in GPAW calls Libxc through a wrapper of our own for LAK and HLE17, and makes some of its PAW files afresh."}, "values": {"band_gap_in_mTASK_in_eV": 2.51, "excess_of_the_least_direct_gap_over_the_band_gap_in_mTASK_in_eV": 0}, "structure": {"cell": {"a": 5.721, "c": 10.195}, "sites": [["Mg", "4a", 0, 0, 0], ["Si", "4b", 0, 0, 0.5], ["P", "8d", 0.2927, 0.25, 0.125]], "relaxed_in": "r²SCAN", "starting_structure": "a calculated one from the Open Quantum Materials Database"}, "notes_on_the_results": {"notes": ["Band gap in mTASK, by VASP, on the structure that r²SCAN gave: 2.51 eV, direct, at Γ.", "Band gap in r²SCAN itself, by our DFT code in the ground state: 1.62 eV, direct, at Γ."]}, "run_times": {"this_calculation": ["VASP, mTASK ground state and band-edge search (8 atoms, 75 k-points): 70 s on 16 vCPUs (AMD EPYC)."]}}